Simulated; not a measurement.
{"formula": "CeNi2Sb2", "space_group": "P4/nmm", "property": "magnetic ground state among collinear orders", "method": {"name": "r²SCAN", "program": "dft", "known_error": "On compounds of Ce, Yb and the actinides in our tests, it told rightly whether a magnet has a net moment or is an antiferromagnet in 29 of 41, and gave moments to 30 of 43 that have no magnetic order."}, "notes": ["The moments are spins alone, and a site's is that within a sphere whose radius is about 0.4 of its atom's shortest bond.", "A label such as Ni1 counts that element's sites, in the structure's order.", "The values with spin–orbit coupling rest on a further run, with no atom moved and the spins started along c. All the others leave it out. A small change in Ce's spin doesn't show that the coupling matters little.", "r²SCAN leaves the 4f electron of trivalent Ce at the Fermi level, which can make an insulator a metal. A partly filled 4f shell has several states in r²SCAN, and a calculation can end in one that is up to 0.1 eV per atom above the lowest.", "r²SCAN can give a metal moments that are too large, or that the real one lacks, and can choose the wrong order.", "The moment on Ce is the spin alone, without the orbital moment, which opposes the spin and is usually larger."], "caution": "Some of these results are doubtful; see the notes after them.", "values": {"magnetic_order": "antiferromagnetic", "kind_of_order_is_decided_in_this_method": false, "net_moment_μB_per_formula_unit": 0.0, "site_moments_μB": {"Ce": [0.99, -0.99], "Ni1": [0.03, -0.03]}, "with_spin_orbit": {"sizes_of_spin_moments_μB": {"Ce": 0.98}}, "without_it_on_the_same_k_points": {"sizes_of_spin_moments_μB": {"Ce": 0.99}}, "list_of_orders_from_another_structure_or_filling": [{"order": "the ground state's order (spins opposed in half of the Ce–Ce pairs at 4.48 Å, half at 5.67 Å and half at 6.07 Å)", "energy_meV_per_magnetic_atom": -130}, {"order": "spins opposed in all of the Ce–Ce pairs at 4.48 Å, half at 5.67 Å and half at 6.07 Å", "energy_meV_per_magnetic_atom": -90}, {"order": "spins opposed in none of the Ce–Ce pairs at 4.48 Å, none at 5.67 Å and all at 6.07 Å", "energy_meV_per_magnetic_atom": -47}, {"order": "spins opposed in none of the Ce–Ce pairs at 4.48 Å, all at 5.67 Å and all at 6.07 Å", "energy_meV_per_magnetic_atom": -7.3}, {"order": "parallel spins", "energy_meV_per_magnetic_atom": 0}]}, "structure": {"origin_choice": 2, "cell": {"a": 4.48, "c": 9.905}, "sites": [["Ce", "2c", 0.25, 0.25, 0.2387], ["Ni", "2a", 0.75, 0.25, 0], ["Ni", "2c", 0.25, 0.25, 0.6206], ["Sb", "2b", 0.75, 0.25, 0.5], ["Sb", "2c", 0.25, 0.25, 0.8733]], "relaxed_in": "r²SCAN", "starting_structure": "a calculated one from the Materials Project"}, "ground_state": {"method": "r²SCAN", "program": "dft", "energy_above_hull_meV_per_atom": 0}, "notes_on_the_results": {"notes": ["By their coarse meshes of k-points, the list's energies can be several meV off.", "The magnetic order is undecided, since the lowest states are too close to rank with confidence. One of them has a net moment of 1.0 μB per formula unit, and the values are for another. Spins are opposed in half of the Ce–Ce pairs at 4.48 Å and in half at 5.69 Å. The spins form (100) layers 2.2 Å apart, two up and two down.", "This is the lowest state found from seven collinear starts. The list's distances and energies, per Ce, are from rougher runs with fewer k-points, on the structure to which parallel spins first relaxed. With the two compared states relaxed and with the full k-points, this state lies 2.8 meV per Ce below parallel spins. The list leaves out further states, from −4.3 up.", "Parallel spins gain 131 meV per Ce by a distortion that changes the crystal's symmetry, to which an opposed order led, and the comparison allows for that. Much of that gain may come from another filling of the f orbitals, and not from the atoms' moves.", "In its magnetic order, a distortion strains the crystal by up to 0.5% and shifts atoms by up to 0.02 Å, which is averaged out in the structure that is given.", "The list is from before parallel spins gained 131 meV per Ce, so its differences hold much of that gain, and aren't couplings of the spins."]}}